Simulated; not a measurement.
{"formula": "BeAl2O4", "space_group": "Pnma", "property": "relaxed structure and ground state", "method": {"name": "rev-vdW-DF2", "program": "VASP 6.6.1", "in_general": "The crystal is relaxed with density functional theory in VASP, a plane-wave PAW code, using rev-vdW-DF2, a nonlocal van der Waals functional, with spin. DFT starts from a learned potential's guess (PET-MAD or PET-OMat) where that lies near the starting structure, and from the starting structure too where the guess goes far. A few collinear magnetic orders are tried wherever a moment survives, and the relaxation keeps the starting symmetry unless such an order lowers it. All this is at 0 K, for perfectly ordered crystals, without zero-point energy, spin–orbit coupling or a Hubbard U. VASP gives the energies, forces and stresses, and our own optimiser moves the atoms and the cell, with the stress corrected for the finite cutoff."}, "values": {"volume_Å3_per_atom": 8.28, "density_g_per_cm3": 3.64, "formation_energy_eV_per_atom": -3.155, "band_gap_eV": 6.32, "least_direct_gap_eV": 6.32, "magnetic_order": "none"}, "structure": {"cell": {"a": 9.46, "b": 5.508, "c": 4.45}, "sites": [["Be", "4c", 0.0926, 0.25, 0.4331], ["Al", "4a", 0, 0, 0], ["Al", "4c", 0.2728, 0.25, 0.9945], ["O", "4c", 0.0904, 0.25, 0.7868], ["O", "4c", 0.4334, 0.25, 0.2407], ["O", "8d", 0.1633, 0.0158, 0.2567]], "relaxed_in": "rev-vdW-DF2", "starting_structure": "a measured one from the Crystallography Open Database", "before_relaxation": {"space_group": "Pnma", "cell": {"a": 9.396, "b": 5.471, "c": 4.424}, "sites": [["Be", "4c", 0.0929, 0.25, 0.4333], ["Al", "4a", 0, 0, 0], ["Al", "4c", 0.2731, 0.25, 0.9949], ["O", "4c", 0.0901, 0.25, 0.7874], ["O", "4c", 0.433, 0.25, 0.2422], ["O", "8d", 0.1631, 0.0154, 0.2568]]}}, "measured": ["Measured at 298 K: a = 9.396 Å, b = 5.471 Å and c = 4.424 Å (Hazen and Finger, Physics and Chemistry of Minerals, 1987; COD 9005861). The relaxed volume is 2.0% larger. In the measured cell, the relaxed fractional coordinates put every atom within 0.01 Å of its measured place."], "notes_on_the_results": {"notes": ["Relaxed BeAl₂O₄: space group Pnma, 28 atoms in the primitive cell, 8.28 Å³ per atom, 3.64 g/cm³", "Neighbours: Be has 4 O (1 at 1.57, 2 at 1.65 and 1 at 1.69 Å) [BeO₄ tetrahedron, angles 98 to 119°]. Al1 has 6 O (2 at 1.88, 2 at 1.90 and 2 at 1.92 Å) [AlO₆ octahedron, angles 83 to 97°]. Al2 has 6 O at 1.87 to 2.02 Å [AlO₆ octahedron, angles 79 to 100°]. O1 has 1 Be at 1.57 Å and 3 Al (2 at 1.88 and 1 at 1.96 Å). O2 has 1 Be at 1.69 Å and 3 Al (1 at 1.87 and 2 at 1.90 Å). O3 has 1 Be at 1.65 Å and 3 Al (1 at 1.90, 1 at 1.92 and 1 at 2.02 Å). The shortest Be–Al distance is 2.53 Å, Al–Al 2.75 Å and Be–Be 3.32 Å.", "Formation energy: −3.155 eV per atom, from hcp Be (space group P6_3/mmc), fcc Al (space group Fm-3m) and O₂ molecules.", "Magnetism: no moments survive from a start with parallel spins.", "Band gap (rev-vdW-DF2): 6.32 eV, direct, at Γ."]}, "run_times": {"this_calculation": ["VASP, rev-vdW-DF2 single point, 2 runs (28 atoms): 55 s (24 k-points, spin-polarised, light settings) and 73 s (80 k-points) on 32 vCPUs (AMD EPYC).", "The learned potential PET-OMat, finite-difference Hessian to precondition DFT's relaxation (28 atoms): 9 s on 4 vCPUs (AMD EPYC).", "VASP, rev-vdW-DF2 relaxation (28 atoms, 24 k-points, 3 steps): 1.9 min on 32 vCPUs (Intel Xeon).", "VASP, rev-vdW-DF2 single point with band energies (28 atoms, 48 k-points, bands at 90 k-points): 2.1 min on 32 vCPUs (Intel Xeon).", "Together these used 3.3 vCPU-hours."]}}